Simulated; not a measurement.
{"formula": "CrMn6GaN2", "space_group": "P4/mmm", "property": "relaxed structure and formation energy", "method": {"name": "r²SCAN", "program": "dft", "known_error": "On magnetic metals in our tests, it missed measured formation enthalpies by 0.08 eV per atom and volumes by 2% on average. Its competing phases and elements may have used any of our builds. Put on one zero, their energies agreed within 0.13 meV per atom in nine of ten, but about one magnetic run in fifty ended in another state."}, "notes": ["A learned potential took the relaxation's first steps, and DFT finished it. No distortion of lower symmetry was looked for, except any that an order of spins or orbitals brings, so the crystal may be unstable against one.", "The hull is built from a list of measured and predicted phases of these elements, in the same method. Most of those were relaxed by a learned potential and then loosely by DFT, which in a few left the potential's cell as it was.", "In our tests the cohesive energies of 22 transition metals missed by 0.4 eV per atom on average, and a compound carries its elements' errors in proportion.", "The states at the Fermi level are averaged over about 0.1 eV.", "A label such as Mn1 counts that element's sites, in the structure's order.", "Our list of phases has no other structure of this formula, so none was compared.", "r²SCAN can give a metal moments that are too large, or that the real one lacks, and can choose the wrong order.", "r²SCAN's large moments on Mn made several metals' volumes over 5% too large in our tests."], "structure": {"cell": {"a": 4.011, "c": 7.814}, "sites": [["Cr", "1a", 0, 0, 0], ["Mn", "1c", 0.5, 0.5, 0], ["Mn", "1d", 0.5, 0.5, 0.5], ["Mn", "4i", 0, 0.5, 0.252], ["Ga", "1b", 0, 0, 0.5], ["N", "2h", 0.5, 0.5, 0.2523]], "relaxed_in": "r²SCAN", "before_relaxation": {"source": "a calculated one, made by putting other elements into a structure from the Materials Project or the Crystallography Open Database and relaxing it with the learned potential PET-OMat", "space_group": "P4/mmm", "cell": {"a": 3.736, "c": 7.565}, "sites": [["Cr", "1a", 0, 0, 0], ["Mn", "1c", 0.5, 0.5, 0], ["Mn", "1d", 0.5, 0.5, 0.5], ["Mn", "4i", 0, 0.5, 0.2305], ["Ga", "1b", 0, 0, 0.5], ["N", "2h", 0.5, 0.5, 0.2487]]}}, "values": {"formation_energy_eV_per_atom": -0.386, "energy_above_hull_meV_per_atom": 7, "cohesive_energy_eV_per_atom": 3.91, "band_gap_eV": 0.0, "states_at_fermi_level_per_eV_per_atom": 0.32, "unenhanced_sommerfeld_coefficient_mJ_per_K2_per_mol_of_atoms": 0.76, "density_g_per_cm3": 6.33, "volume_Å3_per_atom": 12.57, "magnetic_order": "ferrimagnetic", "kind_of_order_is_decided_in_this_method": true, "net_moment_μB_per_formula_unit": 10.25, "dimensions_of_bonding": 3, "is_polar": false, "nearest_neighbours_Å": {"Mn–N": 1.94, "Mn–Ga": 2.79, "Cr–Mn": 2.81}, "neighbours": {"Cr": "12 Mn (8 at 2.81 and 4 at 2.84 Å) [cuboctahedron]", "Mn1": "2 N at 1.97 Å (180° apart), 8 Mn at 2.81 Å and 4 Cr at 2.84 Å", "Mn2": "2 N at 1.94 Å (180° apart), 8 Mn at 2.79 Å and 4 Ga at 2.84 Å", "Mn3": "2 N at 2.01 Å (180° apart), 8 Mn (2 at 2.79, 2 at 2.81 and 4 at 2.84 Å), 2 Ga at 2.79 Å and 2 Cr at 2.81 Å", "Ga": "12 Mn (8 at 2.79 and 4 at 2.84 Å) [cuboctahedron]", "N": "6 Mn (1 at 1.94, 1 at 1.97 and 4 at 2.01 Å) [NMn₆ octahedron]"}, "shortest_distances_of_other_pairs_Å": {"Cr–Ga": 3.91}, "lowest_mixture_of_other_formulas": [{"formula": "Mn3Ga", "space_group": "I4/mmm", "share_of_atoms": 0.4, "formation_energy_eV_per_atom": -0.172, "structure_is_from": "the Materials Project"}, {"formula": "Mn4N", "space_group": "Pm-3m", "share_of_atoms": 0.3, "formation_energy_eV_per_atom": -0.31, "structure_is_from": "the Materials Project"}, {"formula": "CrN", "space_group": "Fm-3m", "share_of_atoms": 0.2, "formation_energy_eV_per_atom": -0.862, "structure_is_from": "the Materials Project"}, {"formula": "Mn3N2", "space_group": "I4/mmm", "share_of_atoms": 0.1, "formation_energy_eV_per_atom": -0.585, "structure_is_from": "the Materials Project"}], "energy_above_that_mixture_meV_per_atom": 7}, "notes_on_the_results": {"notes": ["The formation energy is relative to antiferromagnetic bcc Cr, antiferromagnetic δ-Mn (lower in r²SCAN than its usual form), α-Ga and N₂ molecules."]}, "run_times": {"relaxation_and_ground_state": ["The learned potential PET-OMat, first guess at the structure, which DFT may not use (10 atoms): 8 s on 4 vCPUs (Intel Xeon).", "r²SCAN single point, 7 runs (10 atoms, spin-polarised): from 1.8 min (100 k-points) to 18 min (384 k-points, light settings) on 4 vCPUs, summing to 41 min.", "r²SCAN single point, 2 runs (10 atoms, 432 k-points, spin-polarised, light settings): 44 to 79 s each on 16 vCPUs.", "r²SCAN relaxation, 5 runs (spin-polarised): from 29 s (10 atoms, 384 k-points, 10 steps) to 3.5 min (20 atoms, 243 k-points, 6 steps) on 4 vCPUs, summing to 6.8 min.", "r²SCAN relaxation, 4 runs (spin-polarised): from 14 s (10 atoms, 294 k-points, 4 steps) to 65 s (20 atoms, 392 k-points, 6 steps) on 16 vCPUs, summing to 2.0 min.", "r²SCAN single point, 47 runs (spin-polarised): from 8 s to 3.1 min (both of those: 10 atoms, 384 k-points, light settings) on 4 vCPUs, summing to 20 min.", "r²SCAN single point, 7 runs (spin-polarised): from 8 s (10 atoms, 810 k-points) to 18 s (20 atoms, 200 k-points, light settings) on 16 vCPUs (AMD EPYC), summing to 86 s.", "r²SCAN single point (20 atoms, 192 k-points, spin-polarised, light settings): 3 s on one H100 GPU.", "r²SCAN single point with band energies (10 atoms, 720 k-points, bands at 160 k-points, spin-polarised): 37 s on 4 vCPUs (AMD EPYC 9R45).", "Together these used 6.1 vCPU-hours and 3 s of an H100."]}}